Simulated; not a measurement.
{"formula": "Ba2GaPuS5", "space_group": "Cmc2_1", "property": "magnetic ordering temperature, exchange couplings and magnons", "method": {"name": "r²SCAN+rVV10 fit to collinear orders' energies, with a classical Monte Carlo", "program": "The DFT code and UppASD 6.0.2", "known_error": "Our tests had too few crystals with such spins to give its error."}, "notes": ["These values belong to the calculated collinear order, which may well not be the real one, and another order would have others.", "The couplings are from the energies of collinear orders, with the relaxed crystal held. 10 runs were made, in cells of up to 36 atoms. The k-meshes have 24 to 81 points.", "The Curie–Weiss temperature is much rougher than an ordering temperature, and can have the wrong sign where couplings compete.", "With the same couplings, quantum spins S would have mean-field and Curie–Weiss temperatures (S + 1)/S times as large as these classical ones.", "The remaining notes are on the crystal's structure and ground state.", "A partly filled 5f shell has several states in r²SCAN, and a calculation can end in one that is up to 0.1 eV per atom above the lowest, with another gap and another ranking of the magnetic orders.", "r²SCAN puts the filled 5f levels of plutonium too high and the empty ones too low, so the real gap may be much wider than r²SCAN's.", "The ground state's band edges weren't searched for again with spin–orbit coupling, so its gap with that may be too wide. The ground state's two gaps alone don't show whether spin–orbit coupling has inverted the bands.", "With spin–orbit coupling a gap in r²SCAN+rVV10 is usually too narrow, unless the bands are inverted, so it needn't be nearer the real one than the gap without.", "r²SCAN+rVV10 can choose the wrong magnetic order, or give one to a crystal that really has none."], "caution": "Some of these results are doubtful; see the notes after them.", "values": {"neel_temperature_K": null}, "structure": {"cell": {"a": 4.094, "b": 18.024, "c": 12.912}, "sites": [["Ba", "4a", 0, 0.1173, 0], ["Ba", "4a", 0, 0.1289, 0.3538], ["Ga", "4a", 0, 0.4454, 0.2609], ["Pu", "4a", 0, 0.2002, 0.6571], ["S", "4a", 0, 0.0377, 0.6657], ["S", "4a", 0, 0.2967, 0.015], ["S", "4a", 0, 0.3207, 0.3086], ["S", "4a", 0, 0.3485, 0.6744], ["S", "4a", 0, 0.4961, 0.9119]], "relaxed_in": "r²SCAN+rVV10", "starting_structure": "a calculated one from the Alexandria database"}, "ground_state": {"method": "r²SCAN+rVV10", "program": "dft", "energy_above_hull_meV_per_atom": 25, "magnetic_order": "antiferromagnetic", "kind_of_order_is_decided_in_this_method": false}, "notes_on_the_results": {"notes": ["The fit is too poor for any of the figures below to be given as a value. Such a misfit comes from couplings of more than two spins, from orbitals that are filled differently in different orders, or from longer couplings than could be fitted.", "They are fitted to E = −Σ J e·e over pairs of unit vectors, so a positive J favours parallel spins. There are 3 couplings, out to 9.2 Å, which take in those of longer bonds. Of the couplings, 2 are too small to tell from none, and taken as none. The fit has no separate term for one bond within that reach, at 8.19 Å, so its coupling is either missing or taken in by others. The model lacks a coupling between spins two steps apart along a row of neighbours, at 8.2 Å, which no order in a merely doubled cell can show. The fit misses the energies by 2.8 meV per spin, where those energies span 8.3 meV per spin. The spins are Pu 5.0 μB, by the orders' net moments. Spin–orbit coupling is left out, and the functional describes the f moments of Pu badly, so what follows may be far from the truth.", "The chief couplings in meV, each with the first atom's number of such neighbours and how their spins lie: Pu–Pu −0.64 (2 at 4.09 Å, opposed).", "All of one atom's couplings add up to: Pu +1.27 meV. In such a sum each counts as positive where it favours this order. In the model, parallel spins lie 1.3 meV per spin above this order, with the structure held.", "In the model this order is stable against every small turn, so no spiral, canting or other order lies lower.", "In a classical Monte Carlo (UppASD) it orders at 0.12 K, against 4.9 K in mean field. Its couplings of over a twentieth of the strongest join the spins only into chains. The Monte Carlo's figure then rests on what little holds the order together, and on the shape of the sample that was simulated, so it isn't given as a value. Whether and where the real crystal orders would also depend on quantum fluctuations and on the anisotropy, which is left out. The Curie–Weiss temperature is −4.9 K for these classical spins.", "Magnons, by UppASD's linear spin-wave theory without anisotropy: their band is 0.51 meV wide, and long waves travel at 0.32 km/s in the fastest direction. The long waves' speed in the slowest direction couldn't be settled.", "The remaining notes are on the crystal's structure and ground state.", "The ground state's moments on plutonium are the spins alone, without the orbital moments that spin–orbit coupling brings. The real moments on plutonium, and their order, may be quite different, or they may vanish."]}, "run_times": {"this_property": ["r²SCAN+rVV10 single point, 10 runs (spin-polarised): from 2.6 min (18 atoms, 81 k-points) to 20 min (36 atoms, 24 k-points) on 16 vCPUs, summing to 75 min.", "UppASD, classical Heisenberg Monte Carlo temperature scan with the model's ground state and spin waves (4 spins and 4 couplings per cell, supercells of some thousands of spins): 23 s on 16 vCPUs (AMD EPYC).", "Together these used 20 vCPU-hours."]}}